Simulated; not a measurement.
{"formula": "LiAg4F7", "space_group": "P1", "property": "electric field gradients and quadrupole couplings", "method": {"name": "r²SCAN", "program": "dft", "known_error": "In our tests on 74 crystals, none a known magnet or with a U, 83 quadrupole couplings lay typically 10% from the measured ones, but small ones can be far off, and in four salts with nearly degenerate d orbitals Fe's Mössbauer splittings were mostly 1.6 to 3 times too large."}, "notes": ["The gradients are for atoms at rest. Vzz is the tensor's principal value of largest size. A coupling is the size of eQVzz/h, for the isotope's tabulated quadrupole moment Q (Stone, IAEA, INDC(NDS)-0833, 2021). A site's number counts its element's sites in the structure's order.", "The gradients are those of the magnetic state, whose order, uneven filling of the orbitals or slight distortion can give a site a gradient or an asymmetry that the structure's symmetry forbids. Where it makes a site's atoms differ, the largest is given. An NQR line leaves out the hyperfine field of that order, which would split it.", "The remaining notes are on the crystal's structure and ground state.", "A non-collinear magnetic order, of which none was calculated, may be lower.", "r²SCAN can choose the wrong magnetic order, or give one to a crystal that really has none."], "caution": "Some of these results are doubtful; see the notes after them.", "values": {"sites": {"Li": {"Vzz_1e21_V_per_m2": -0.111, "asymmetry": 0.82, "Vzz_axis": "towards a neighbouring F", "isotope": "7Li", "quadrupole_coupling_size_MHz": 0.108, "highest_NQR_line_MHz": 0.06}, "Ag1": {"Vzz_1e21_V_per_m2": -10.3, "asymmetry": 0.22}, "Ag2": {"Vzz_1e21_V_per_m2": -7.52, "asymmetry": 0.36}, "Ag3": {"Vzz_1e21_V_per_m2": -1.73, "asymmetry": 0.47}, "Ag4": {"Vzz_1e21_V_per_m2": -4.56, "asymmetry": 0.8}, "F1": {"Vzz_1e21_V_per_m2": 8.66, "asymmetry": 0.28}, "F2": {"Vzz_1e21_V_per_m2": 7.83, "asymmetry": 0.55}, "F3": {"Vzz_1e21_V_per_m2": 11.8, "asymmetry": 0.43}, "F4": {"Vzz_1e21_V_per_m2": 9.88, "asymmetry": 0.26}, "F5": {"Vzz_1e21_V_per_m2": 9.07, "asymmetry": 0.15}, "F6": {"Vzz_1e21_V_per_m2": 11.7, "asymmetry": 0.2}, "F7": {"Vzz_1e21_V_per_m2": 10.8, "asymmetry": 0.24}}}, "structure": {"cell": {"a": 3.233, "b": 5.592, "c": 9.355, "alpha": 107.89, "beta": 93.15, "gamma": 99.45}, "sites": [["Li", "1a", 0, 0, 0], ["Ag", "1a", 0.0183, 0.1988, 0.4102], ["Ag", "1a", 0.1855, 0.4624, 0.8521], ["Ag", "1a", 0.3979, 0.8274, 0.6254], ["Ag", "1a", 0.6854, 0.5787, 0.2076], ["F", "1a", 0.0686, 0.2457, 0.1953], ["F", "1a", 0.4157, 0.7814, 0.0454], ["F", "1a", -0.0071, 0.1836, 0.6367], ["F", "1a", 0.3171, 0.8827, 0.3694], ["F", "1a", 0.4865, 0.2047, 0.9248], ["F", "1a", 0.7349, 0.5214, 0.4695], ["F", "1a", 0.8744, 0.7314, 0.794]], "relaxed_in": "r²SCAN", "starting_structure": "a calculated one from the Alexandria database"}, "ground_state": {"method": "r²SCAN", "program": "dft", "energy_above_hull_meV_per_atom": 19, "magnetic_order": "antiferromagnetic"}, "notes_on_the_results": {"notes": ["Where the asymmetry is near 1, Vzz's sign and axis say little.", "The remaining notes are on the crystal's structure and ground state.", "The crystal's relaxation moved far from the starting structure.", "Without a U, the gap in r²SCAN of a compound with moments on an open d shell can be several times too narrow."]}, "run_times": {"this_property": ["r²SCAN single point with electric field gradients (24 atoms, 140 k-points, spin-polarised): 1.7 min on 16 vCPUs (Intel Xeon)."]}}